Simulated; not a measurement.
{"formula": "Ti8TaNb6", "space_group": "R-3", "property": "magnetic ground state among collinear orders", "method": {"name": "r²SCAN", "program": "dft", "known_error": "On metals with no moment on V to Ni or in an f shell in our tests, it told rightly whether a magnet has a net moment or is an antiferromagnet in 4 of 7, gave moments to 7 of 18 that have no magnetic order, and made weak magnets' moments several times too large. Its competing phases and elements may have used any of our builds. Put on one zero, their energies agreed within 0.13 meV per atom in nine of ten, but about one magnetic run in fifty ended in another state."}, "notes": ["The moments are spins alone, and a site's is that within a sphere whose radius is about 0.4 of its atom's shortest bond.", "A label such as Ti1 counts that element's sites, in the structure's order.", "The values with spin–orbit coupling rest on a further run, with no atom moved and the spins started along c. All the others leave it out."], "caution": "Some of these results are doubtful; see the notes after them.", "values": {"magnetic_order": "antiferromagnetic", "kind_of_order_is_decided_in_this_method": false, "net_moment_μB_per_formula_unit": 0.0, "site_moments_μB": {"Ti1": [0.38, -0.38], "Ti2": [0.22, -0.22], "Nb": [0.05, -0.05]}, "with_spin_orbit": {"sizes_of_spin_moments_μB": {"Ti": {"from": 0.21, "to": 0.36}}}, "without_it_on_the_same_k_points": {"sizes_of_spin_moments_μB": {"Ti": {"from": 0.21, "to": 0.36}}}, "list_of_orders": [{"order": "the ground state's order (spins opposed in all of the Ti1–Ti1 pairs at 2.79 Å, half of the Ti2–Ti2 pairs at 2.94 Å, all at 3.06 Å and none of the Ti1–Ti1 pairs at 5.16 Å)", "energy_meV_per_magnetic_atom": -0.5}, {"order": "spins opposed in all of the Ti1–Ti1 pairs at 2.79 Å, 5/6 of the Ti2–Ti2 pairs at 2.94 Å, 1/3 at 3.06 Å and 1/3 of the Ti1–Ti1 pairs at 5.16 Å", "energy_meV_per_magnetic_atom": -0.4}, {"order": "parallel spins (0.2 μB on only 1/4 of the Ti)", "energy_meV_per_magnetic_atom": 0}]}, "structure": {"cell": {"a": 7.299, "c": 17.386}, "sites": [["Ti", "6c", 0, 0, 0.4196], ["Ti", "18f", 0.0534, 0.2542, 0.1314], ["Ta", "3a", 0, 0, 0], ["Nb", "18f", 0.017, 0.776, 0.7096]], "relaxed_in": "r²SCAN", "starting_structure": "a calculated one from the Alexandria database"}, "ground_state": {"method": "r²SCAN", "program": "dft", "energy_above_hull_meV_per_atom": 84}, "notes_on_the_results": {"notes": ["By their coarse meshes of k-points, the list's energies can be several meV off.", "The magnetic order is undecided, since the lowest states are too close to rank with confidence. One of them has a net moment of 1.2 μB per formula unit, and the values are for another. Spins are parallel out to 2.78 Å, and opposed in all of the Ti1–Ti1 pairs at 2.80 Å and in half of the Ti2–Ti2 pairs at 2.93 Å. DFT often gives a metal weak moments that the real one lacks, so this one's may not be real.", "This is the lowest state found from nine collinear starts. The list's distances and energies, per Ti, are from rougher runs with fewer k-points, on the structure relaxed from parallel spins. With the two compared states relaxed and with the full k-points, this state lies 1.1 meV per Ti below parallel spins. The list leaves out further states, from +0.5 up."]}}